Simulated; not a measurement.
{"series": "The ions of M(chd), in the gas", "what_changes": "the central atom, M", "about": "These values are gathered from the members' own records, and the series may have further members that aren't given here. A pair of members is compared in the methods that have both. The methods disagree on it if two put it in opposite orders, each by more than any stated margin, and it's otherwise too close to tell if one is within that margin. Signs are counted likewise. A percentage is null where the mean size is within the margin. Agreement between methods doesn't show that they're right.", "quantities": [{"quantity": "the vertical ionisation energy, in eV", "methods_and_checks": ["Single points in PySCF, in a triple-zeta basis with diffuse functions (quadruple zeta for CCSD(T)), on ωB97X-D3(BJ) structures, with a shared spin–orbit shift and, unless the value is vertical, zero-point energy. A member may never have been made. The check that follows covers only the members that are marked as within it. On 24 measured vertical ionisation energies of transition metals' compounds (d⁰ and d¹⁰ halides and oxides, metallocenes and two carbonyls), ωB97M-V is off by a mean of 0.22 eV (2.3%), which passes the limit of 5% that was set beforehand, as do its trends."], "members": [{"member": "Ru(chd)", "ωB97M-V": 6.23, "PBE0-D3(BJ)": 6.15, "r²SCAN-D4": 6.15, "B2GP-PLYP-D3(BJ)": 6.33, "CCSD(T)": 6.37}, {"member": "Rh(chd)", "ωB97M-V": 5.93, "PBE0-D3(BJ)": 5.93, "r²SCAN-D4": 5.89, "B2GP-PLYP-D3(BJ)": 5.83, "CCSD(T)": 5.87}, {"member": "Ir(chd)", "ωB97M-V": 6.11, "PBE0-D3(BJ)": 6.21, "r²SCAN-D4": 6.37, "B2GP-PLYP-D3(BJ)": 6.15, "CCSD(T)": 6.25}], "agreement": {"margin": 0.05, "all methods": {"on_each_member's_sign": {"agree": 3, "disagree": 0}, "on_each_pair's_order": {"agree": 2, "disagree": 1}}, "PBE0-D3(BJ) against ωB97M-V": {"on_each_member's_sign": {"agree": 3, "disagree": 0}, "on_each_pair's_order": {"agree": 2, "disagree": 1}, "mean_difference": 0.00667, "mean_absolute_difference_as_percent_of_the_mean_size": 1.0, "mean_absolute_difference_in_changes_between_members_as_percent_of_their_mean_size": 60.0}, "r²SCAN-D4 against ωB97M-V": {"on_each_member's_sign": {"agree": 3, "disagree": 0}, "on_each_pair's_order": {"agree": 2, "disagree": 1}, "mean_difference": 0.0467, "mean_absolute_difference_as_percent_of_the_mean_size": 2.1, "mean_absolute_difference_in_changes_between_members_as_percent_of_their_mean_size": 113.3}, "B2GP-PLYP-D3(BJ) against ωB97M-V": {"on_each_member's_sign": {"agree": 3, "disagree": 0}, "on_each_pair's_order": {"agree": 3, "disagree": 0}, "mean_difference": 0.0133, "mean_absolute_difference_as_percent_of_the_mean_size": 1.3, "mean_absolute_difference_in_changes_between_members_as_percent_of_their_mean_size": 66.7}, "CCSD(T) against ωB97M-V": {"on_each_member's_sign": {"agree": 3, "disagree": 0}, "on_each_pair's_order": {"agree": 3, "disagree": 0}, "mean_difference": 0.0733, "mean_absolute_difference_as_percent_of_the_mean_size": 1.9, "mean_absolute_difference_in_changes_between_members_as_percent_of_their_mean_size": 66.7}}}, {"quantity": "the adiabatic ionisation energy, in eV", "methods_and_checks": ["Single points in PySCF, in a triple-zeta basis with diffuse functions (quadruple zeta for CCSD(T)), on ωB97X-D3(BJ) structures, with a shared spin–orbit shift and, unless the value is vertical, zero-point energy. A member may never have been made. Each ion has the lowest form that any start reached. Other isomers weren't searched for, and may lie lower. The check that follows covers only the members that are marked as within it. On 23 measured adiabatic ionisation energies of transition metals' compounds (small oxides, carbonyls, Cp compounds and three monofluorides), ωB97M-V is off by a mean of 0.22 eV (2.9%), which passes the limit of 5% that was set beforehand, as do its trends."], "members": [{"member": "Ru(chd)", "ωB97M-V": 6.06, "PBE0-D3(BJ)": 6.04, "r²SCAN-D4": 6.05, "B2GP-PLYP-D3(BJ)": 6.21, "CCSD(T)": 6.26}, {"member": "Rh(chd)", "ωB97M-V": 5.81, "PBE0-D3(BJ)": 5.76, "r²SCAN-D4": 5.73, "B2GP-PLYP-D3(BJ)": 5.59, "CCSD(T)": 5.72}, {"member": "Ir(chd)", "ωB97M-V": 5.97, "PBE0-D3(BJ)": 6.02, "r²SCAN-D4": 6.17, "B2GP-PLYP-D3(BJ)": 5.98, "CCSD(T)": 6.08}], "agreement": {"margin": 0.05, "all methods": {"on_each_member's_sign": {"agree": 3, "disagree": 0}, "on_each_pair's_order": {"agree": 2, "disagree": 1}}, "PBE0-D3(BJ) against ωB97M-V": {"on_each_member's_sign": {"agree": 3, "disagree": 0}, "on_each_pair's_order": {"agree": 2, "disagree": 0, "too_close_to_tell": 1}, "mean_difference": -0.00667, "mean_absolute_difference_as_percent_of_the_mean_size": 0.7, "mean_absolute_difference_in_changes_between_members_as_percent_of_their_mean_size": 40.0}, "r²SCAN-D4 against ωB97M-V": {"on_each_member's_sign": {"agree": 3, "disagree": 0}, "on_each_pair's_order": {"agree": 2, "disagree": 1}, "mean_difference": 0.0367, "mean_absolute_difference_as_percent_of_the_mean_size": 1.6, "mean_absolute_difference_in_changes_between_members_as_percent_of_their_mean_size": 112.0}, "B2GP-PLYP-D3(BJ) against ωB97M-V": {"on_each_member's_sign": {"agree": 3, "disagree": 0}, "on_each_pair's_order": {"agree": 3, "disagree": 0}, "mean_difference": -0.02, "mean_absolute_difference_as_percent_of_the_mean_size": 2.1, "mean_absolute_difference_in_changes_between_members_as_percent_of_their_mean_size": 148.0}, "CCSD(T) against ωB97M-V": {"on_each_member's_sign": {"agree": 3, "disagree": 0}, "on_each_pair's_order": {"agree": 3, "disagree": 0}, "mean_difference": 0.0733, "mean_absolute_difference_as_percent_of_the_mean_size": 2.2, "mean_absolute_difference_in_changes_between_members_as_percent_of_their_mean_size": 116.0}}}, {"quantity": "the adiabatic electron affinity, in eV", "methods_and_checks": ["Single points in PySCF, in a triple-zeta basis with diffuse functions (quadruple zeta for CCSD(T)), on ωB97X-D3(BJ) structures, with a shared spin–orbit shift and, unless the value is vertical, zero-point energy. A member may never have been made. Each ion has the lowest form that any start reached. Other isomers weren't searched for, and may lie lower. The check that follows covers only the members that are marked as within it. On 36 measured adiabatic electron affinities of transition metals' compounds (mostly oxides and carbonyls, with only two halides), ωB97M-V is off by a mean of 0.20 eV (9.8%), which passes the limit of 12% that was set beforehand, as do its trends."], "members": [{"member": "Ru(chd)", "ωB97M-V": 0.28, "PBE0-D3(BJ)": 0.41, "r²SCAN-D4": 0.5, "B2GP-PLYP-D3(BJ)": 0.38, "CCSD(T)": 0.5}, {"member": "Rh(chd)", "note": "In the reference determinant of B2GP-PLYP-D3(BJ), Rh(chd)⁻ is a mixture of spins (⟨S²⟩ is 2.18, against 2.00 for a pure triplet), which makes B2GP-PLYP-D3(BJ) less sure.", "ωB97M-V": 0.29, "PBE0-D3(BJ)": 0.46, "r²SCAN-D4": 0.62, "B2GP-PLYP-D3(BJ)": 0.34, "CCSD(T)": 0.57}, {"member": "Ir(chd)", "ωB97M-V": 0.69, "PBE0-D3(BJ)": 0.68, "r²SCAN-D4": 0.73, "B2GP-PLYP-D3(BJ)": 0.65, "CCSD(T)": 0.73}], "agreement": {"margin": 0.05, "all methods": {"on_each_member's_sign": {"agree": 3, "disagree": 0}, "on_each_pair's_order": {"agree": 2, "disagree": 0, "too_close_to_tell": 1}}, "PBE0-D3(BJ) against ωB97M-V": {"on_each_member's_sign": {"agree": 3, "disagree": 0}, "on_each_pair's_order": {"agree": 2, "disagree": 0, "too_close_to_tell": 1}, "mean_difference": 0.0967, "mean_absolute_difference_as_percent_of_the_mean_size": 24.6, "mean_absolute_difference_in_changes_between_members_as_percent_of_their_mean_size": 43.9}, "r²SCAN-D4 against ωB97M-V": {"on_each_member's_sign": {"agree": 3, "disagree": 0}, "on_each_pair's_order": {"agree": 2, "disagree": 0, "too_close_to_tell": 1}, "mean_difference": 0.197, "mean_absolute_difference_as_percent_of_the_mean_size": 46.8, "mean_absolute_difference_in_changes_between_members_as_percent_of_their_mean_size": 70.7}, "B2GP-PLYP-D3(BJ) against ωB97M-V": {"on_each_member's_sign": {"agree": 3, "disagree": 0}, "on_each_pair's_order": {"agree": 2, "disagree": 0, "too_close_to_tell": 1}, "mean_difference": 0.0367, "mean_absolute_difference_as_percent_of_the_mean_size": 15.1, "mean_absolute_difference_in_changes_between_members_as_percent_of_their_mean_size": 34.1}, "CCSD(T) against ωB97M-V": {"on_each_member's_sign": {"agree": 3, "disagree": 0}, "on_each_pair's_order": {"agree": 2, "disagree": 0, "too_close_to_tell": 1}, "mean_difference": 0.18, "mean_absolute_difference_as_percent_of_the_mean_size": 42.9, "mean_absolute_difference_in_changes_between_members_as_percent_of_their_mean_size": 58.5}}}, {"quantity": "the peak of the total cross section for ionisation by electrons, in Å²", "methods_and_checks": ["The binary-encounter-Bethe (BEB) model, on PySCF's Hartree–Fock orbitals with its threshold moved to DFT's ionisation energy, or on G₀W₀'s levels from ωB97X-D3(BJ). Both have core potentials beyond Ne. On 1 measured peak cross section of a transition metal's compound, BEB on Hartree–Fock's levels is off by 0.30 Å² (2.0%), but that is too few to judge."], "members": [{"member": "Ru(chd)", "BEB on Hartree–Fock's levels": 22.4, "BEB on G₀W₀'s levels": 25.9}, {"member": "Rh(chd)", "BEB on Hartree–Fock's levels": 20.8, "BEB on G₀W₀'s levels": 25.4}, {"member": "Ir(chd)", "BEB on Hartree–Fock's levels": 20.5, "BEB on G₀W₀'s levels": 24.5}], "agreement": {"BEB on G₀W₀'s levels against BEB on Hartree–Fock's levels": {"on_each_member's_sign": {"agree": 3, "disagree": 0}, "on_each_pair's_order": {"agree": 3, "disagree": 0}, "mean_difference": 4.03, "mean_absolute_difference_as_percent_of_the_mean_size": 19.0, "mean_absolute_difference_in_changes_between_members_as_percent_of_their_mean_size": 57.9}}}, {"quantity": "the mean static electronic polarisability, in Å³", "methods_and_checks": ["ωB97M-V without its VV10 term, in PySCF, with all electrons in x2c-TZVPPall and diffuse functions. The polarisability is the electronic part alone, from the dipole in small static fields. The check that follows covers only the members that are marked as within it. On 16 measured polarisabilities (of hydrides, halides, three metallocenes and OsO4), ωB97M-V is off by a mean of 0.31 Å³ (3.6%), which passes the limit of 6% that was set beforehand, as do its trends."], "members": [{"member": "Ru(chd)", "ωB97M-V": 14.8}, {"member": "Rh(chd)", "ωB97M-V": 15.1}, {"member": "Ir(chd)", "ωB97M-V": 17.7}]}]}